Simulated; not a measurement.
{"material": "amorphous Zr₅₇Ba₃₃Ti₁₀ oxide", "nominal_atomic_percent": {"Ba": 12.36, "O": 62.55, "Ti": 3.75, "Zr": 21.35}, "how_its_cells_were_made": "The learned potential PET-MAD-S 1.6 cooled 6 melts of about 100 atoms (starting temperature 3900 to 4400 K) at 86 to 98 K/ps, with its pressure corrected to DFT's, to 45% of their starting temperature, and then to 300 K in a few ps. VASP, in r²SCAN+rVV10 without spin, then relaxed each glass's atoms and volume at 0 K. Springs kept the hot anions from pairing. So fast a quench leaves more disorder than a real glass has, and the composition may really crystallise or unmix.", "cell": "Number 1 of 6. One cell's values scatter about the glass's.", "atoms_in_the_cell": {"Ba": 12, "O": 62, "Ti": 4, "Zr": 21}, "structure": {"method": "A learned potential's quench, last relaxed in r²SCAN+rVV10 by our DFT code.", "cubic_cell_side_angstrom": 11.506, "positions_angstrom": {"Ba": [[9.06, 8.76, 9.67], [2.88, 5.66, 1.1], [4.11, 0.69, 0.41], [6.01, 9.64, 6.88], [5.45, 5.72, 3.97], [5.36, 5.67, 8.05], [10.91, 4.59, 0.34], [0.14, 0.69, 0.02], [2.49, 0.05, 8.1], [7.31, 0.91, 9.06], [7.04, 10.23, 2.61], [10.75, 4.81, 3.88]], "O": [[6.24, 2.49, 0.63], [8.61, 6.27, 5.09], [0.08, 1.05, 8.57], [0.39, 6.77, 10.19], [2.42, 9.93, 3.66], [2.41, 0.79, 2.83], [6.83, 8.19, 11.13], [9.03, 5.88, 2.24], [6.3, 3.32, 4.84], [4.55, 8.03, 8.83], [1.67, 9.06, 8.88], [6.02, 5.53, 0.98], [10.69, 0.77, 5.63], [9.97, 8.36, 6.76], [6.24, 2.79, 7.46], [4.73, 9.76, 1.08], [7.73, 1.96, 2.77], [0.04, 9.91, 5.35], [1.08, 8.01, 1.44], [4.25, 3.58, 2.18], [3.27, 9.57, 6.54], [1.42, 3.54, 1.46], [5.05, 9.85, 4.42], [8.77, 6.01, 10.92], [2.34, 1.64, 10.42], [10.77, 7.62, 3.6], [0.91, 3.68, 6.82], [7.95, 4.98, 7.38], [10.08, 2.22, 1.74], [4.02, 4.08, 10.67], [8.93, 3.15, 10.75], [2.03, 10.33, 0.34], [5.22, 0.58, 2.85], [8.44, 10.61, 7.54], [2.26, 6.06, 7.93], [1.89, 4.68, 4.06], [9.77, 6.38, 8.55], [7.44, 7.58, 7.66], [3.21, 7.97, 11.34], [9.31, 3.11, 4.91], [8.46, 0.1, 4.52], [1.25, 4.25, 9.85], [0.32, 2.08, 3.77], [3.97, 2.27, 4.39], [1.95, 7.41, 5.65], [3.96, 4.54, 6.1], [10.98, 9.47, 11.36], [6.98, 7.45, 2.9], [3.41, 2.63, 8.06], [8.99, 8.46, 1.64], [3.63, 7.52, 2.92], [8.6, 9.02, 4.56], [5.2, 10.68, 9.82], [8.37, 0.23, 11.49], [2.19, 0.55, 5.56], [8.88, 2.17, 7.48], [10.46, 3.93, 8.67], [10.93, 10.9, 2.68], [11.41, 6.04, 6.38], [6.65, 4.37, 9.92], [4.84, 0.55, 6.23], [4.67, 7.29, 5.95]], "Ti": [[2.68, 3.19, 9.66], [8.66, 7.44, 3.64], [8.82, 6.81, 6.95], [5.7, 4.09, 11.41]], "Zr": [[3.9, 0.09, 4.43], [5.03, 8.94, 10.68], [2.93, 9.15, 1.73], [5.71, 2.45, 3.04], [2.9, 8.02, 7.72], [8.66, 4.68, 9.39], [8.33, 1.97, 0.77], [0.23, 5.53, 8.5], [9.64, 1.53, 3.73], [4.59, 2.56, 6.38], [1.21, 8.51, 10.79], [3.61, 8.45, 4.74], [7.71, 6.78, 0.96], [7.81, 3.33, 6.28], [10.93, 2.24, 7.28], [2.05, 5.12, 6.01], [2.19, 2.83, 3.08], [10.85, 9.06, 1.89], [9.48, 10.48, 5.87], [0.85, 0.06, 4.24], [11.47, 7.92, 5.45]]}}, "density": {"method": "The volume that VASP's r²SCAN+rVV10 gave after the learned potential's quench.", "known_error": "It was 4% from the measured density (root mean square) in 45 oxide glasses and dense films.", "g_per_cm3": 5.17}, "thermal_conductivity": {"method": "Calculated by the harmonic theory of Allen and Feldman, in r²SCAN+rVV10 without spin, by our plane-wave PAW DFT code. That relaxed the cell's atoms again at its volume, to 0.003 eV/Å, and found its force constants by perturbation theory, at 500 eV and Γ. They were interpolated to 4×4×4 wavevectors, with the long-ranged forces of the Born charges. A mode's diffusivity sums its couplings to the others by the heat flux, and we gave that sum's delta function a Gaussian's standard deviation of 0.97 meV, which is four spacings of the lower half of the modes. The modes have Bose–Einstein statistics, and the structure is frozen at every temperature. Anharmonicity, the long free paths of sound waves, any electrons' heat and a film's interfaces are left out.", "known_error": "It usually reads low, and it failed its check on films. For about 55 bulk oxide glasses at room temperature, it gave a median 0.8 of the measured value, and 0.65 to 1.1 for eight in ten. About a quarter of those were measured as diffusivities, which we multiplied by our own heat capacities. For 19 oxide and nitride films the median was 0.8 too, but that range was 0.5 to 1.6, and it predicted the changes between one laboratory's films no better than assuming none. In–Zn and In–Ga–Zn oxides read 0.45 to 0.75, and no oxide of Hf or Zr could be checked. Other temperatures are nearly unchecked, and the cold values can be much lower still, as Si₃N₄'s was at 100 K.", "at_300_k_w_per_m_k": 0.701, "along_x_y_and_z_at_300_k_w_per_m_k": [0.738, 0.666, 0.698], "by_temperature_w_per_m_k": {"100 K": 0.381, "150 K": 0.507, "200 K": 0.595, "250 K": 0.657, "300 K": 0.701, "400 K": 0.755, "500 K": 0.785, "600 K": 0.803}}, "dielectric_response": {"method": "Perturbation theory in r²SCAN+rVV10 by our DFT code, on a shifted 2×2×2 mesh, with the ions' part from the harmonic modes at Γ. One soft mode can dominate that part in a cell.", "known_error": "These weren't themselves checked against measurements. In 356 oxide cells both constants were a median 2% above those of a method in VASP, whose static constant erred by about 25% against measured oxides. That one was 1.6 to 1.8 times too high for five of nine films with much La or Zr, and only 0.4 to 0.6 of the four highest measured constants, those of Nb₂O₅, SrTa₂O₆, LaLuO₃ and a bismuth borate.", "electronic_dielectric_constant": 4.04, "static_dielectric_constant": 19.9, "mean_born_charges_e": {"Ba": 2.82, "O": -2.44, "Ti": 4.31, "Zr": 4.78}}, "run_times": ["r²SCAN+rVV10 relaxation, perturbation theory with a field and Allen–Feldman sums in our DFT code (99 atoms): 541 s on 16 vCPUs (AMD EPYC)."]}